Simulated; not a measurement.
{"formula": "ZrPdAu", "space_group": "I4mm", "property": "Mössbauer parameters", "of": {"nucleus": "197Au"}, "method": {"name": "r²SCAN", "program": "dft", "known_error": "Those of linear gold(I) were 11 to 38% too small, and those of square-planar gold(III) up to 1.9 mm/s off, most of all where the measured one is near zero."}, "notes": ["Spin–orbit coupling is left out, which can move the gradients at and beside Au. In our tests it moved some heavy elements' by next to nothing, and Bi's in Bi₂Se₃ by over half.", "The line was fitted to shifts from −1.47 to +2.45 mm/s, so one outside that range may be further off."], "values": {"sites": {"Au": {"isomer_shift_mm_per_s": null, "quadrupole_splitting_mm_per_s": -1.65, "Vzz_1e21_V_per_m2": -15.6, "asymmetry": 0, "Vzz_axis": "along c (along its bonds to Pd and Zr)"}}}, "structure": {"cell": {"a": 3.52, "c": 8.672}, "sites": [["Zr", "2a", 0, 0, 0], ["Pd", "2a", 0, 0, 0.3396], ["Au", "2a", 0, 0, 0.6681]], "relaxed_in": "r²SCAN", "starting_structure": "a calculated one from the Open Quantum Materials Database"}, "ground_state": {"method": "r²SCAN", "program": "dft", "energy_above_hull_meV_per_atom": 0, "magnetic_order": "none"}, "notes_on_the_results": {"notes": ["The parameters are for atoms at rest. Velocities are for the γ ray of 77.3 keV. The splitting has the sign of eQVzz, for the ground level's tabulated quadrupole moment Q of +547 mb (Stone, IAEA, INDC(NDS)-0833, 2021).", "At Au the isomer shift comes out as +4.91 mm/s.", "By Löwdin's projections in the DFT code, Au's d orbitals hold 9.55 electrons, and dxy + dx²−y² − (dxz + dyz)/2 − dz² is +0.04, with z along the axis of Vzz. These counts move charge from anions to cations, so they compare only between sites with like neighbours, and to about 0.03 electron. A positive imbalance makes Vzz more positive, but uneven p orbitals, which aren't counted, often outweigh it.", "The isomer shift is against a source in Pt, from the density at the nucleus by a straight line that is fitted to the measured shifts of 12 sites. It misses those by nearly a fifth of their range, so the shift isn't given as a value."]}, "run_times": {"this_property": ["r²SCAN single point with electric field gradients (3 atoms, 19,773 k-points): 2.4 min on 4 vCPUs (Intel Xeon).", "r²SCAN single point with electric field gradients on a coarser k-mesh as a check (3 atoms, 7,776 k-points): 30 s on 4 vCPUs (Intel Xeon).", "r²SCAN single point (3 atoms, 4,000 k-points): 23 s on 4 vCPUs (AMD EPYC).", "Together these used 13 vCPU-minutes."]}}